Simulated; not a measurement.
{"formula": "Cs2NaRhCl6", "space_group": "Fm-3m", "property": "band gap", "method": {"name": "HSE06, without phonons or spin–orbit coupling, but for the values that name the coupling", "program": "dft", "known_error": "In our tests on 13 compounds of Ru, Rh or Os without moments, to which it gave under 2.3 eV, HSE06's gap was always wider than the measured one, by 0.35 eV on average."}, "notes": ["If this gap lies between the filled and the empty d levels of Rh, excitations within that shell can absorb light far below it."], "values": {"band_gap_eV": 3.04, "gap_type": "direct", "valence_top_at": "X", "conduction_bottom_at": "X", "least_direct_gap_eV": 3.04, "band_gap_with_spin_orbit_eV": 2.97}, "structure": {"cell": {"a": 10.195}, "sites": [["Cs", "8c", 0.25, 0.25, 0.25], ["Na", "4a", 0, 0, 0], ["Rh", "4b", 0.5, 0.5, 0.5], ["Cl", "24e", 0.2687, 0, 0]], "relaxed_in": "r²SCAN+rVV10", "starting_structure": "a calculated one from the Alexandria database"}, "ground_state": {"method": "r²SCAN+rVV10", "program": "dft", "energy_above_hull_meV_per_atom": 0, "band_gap_eV": 1.7, "magnetic_order": "none"}, "notes_on_the_results": {"notes": ["The gap with spin–orbit coupling is HSE06's, less the 0.07 eV that the coupling takes from the gap in r²SCAN on this structure."]}, "run_times": {"this_property": ["HSE06 single point (10 atoms, 4×4×4 k-mesh): 15 s on 16 vCPUs (Intel Xeon).", "r²SCAN single point, 2 runs (10 atoms): 5 s (5×5×5 k-mesh) and 6 s (4×4×4 k-mesh) on 4 vCPUs (Intel Xeon).", "r²SCAN single point with band energies, 2 runs (10 atoms, 4×4×4 k-mesh): 6 s (bands at 21 k-points) and 7 s (bands at 3 k-points) on 4 vCPUs (Intel Xeon).", "r²SCAN+SOC single point with band energies (10 atoms, 4×4×4 k-mesh, with a search for the band edges over many further k-points): 9 s on 16 vCPUs (Intel Xeon).", "Together these used 8.0 vCPU-minutes.", "Of these, the runs added for a study of the band edges with spin–orbit coupling (methods run: r²SCAN, r²SCAN+SOC) used 4.0 vCPU-minutes.", "A calculation may also rest on runs that weren't added for it."]}}